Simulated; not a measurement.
{"formula": "SrY2S4", "space_group": "I-42d", "property": "Bader charges", "method": {"name": "r²SCAN, with Bader's analysis of the density", "program": "our DFT code", "known_error": "In our tests on over 100 crystals, our DFT code's and VASP's mean charges of an element differed by 0.01 e in the median, and by about 0.3 e at most, in perchlorates, where our DFT code's match a calculation with all the electrons."}, "notes": ["A Bader charge is not an oxidation state: in a salt it's usually smaller, and in an alloy it also counts how the atoms share the space.", "Our own script averages the atoms' charges, and gives any maximum of the density on a bond between two like atoms of a non-metal or metalloid to those atoms.", "The remaining notes are on the crystal's structure and ground state.", "The gap in r²SCAN is typically 20 to 30% too narrow, by our tests."], "caution": "The crystal's structure or ground state is in some doubt; see the notes after the results.", "values": {"mean_charges_e": {"Sr": 1.51, "Y": 2.03, "S": -1.39}, "mean_basin_volumes_Å3": {"Sr": 17.0, "Y": 14.7, "S": 27.2}}, "structure": {"cell": {"a": 8.539, "c": 8.522}, "sites": [["Sr", "4a", 0, 0, 0], ["Y", "8d", 0.3848, 0.25, 0.125], ["S", "16e", 0.0709, 0.1744, 0.3162]], "relaxed_in": "r²SCAN", "starting_structure": "a calculated one from the Alexandria database"}, "ground_state": {"method": "r²SCAN", "program": "our DFT code", "energy_above_hull_meV_per_atom": 80, "magnetic_order": "none"}, "notes_on_the_results": {"notes": ["The remaining notes are on the crystal's structure and ground state.", "The crystal lies 80 meV per atom above another structure of this formula, one from the Materials Project in space group Pnma."]}, "run_times": {"this_property": ["Our DFT code, r²SCAN single point with Bader charges (14 atoms, 5×5×5 k-mesh): 31 s on 4 vCPUs (Intel Xeon)."]}}